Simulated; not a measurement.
{"formula": "BaGa4Se7", "space_group": "Pc", "property": "effective masses", "method": {"name": "r²SCAN+rVV10 without spin–orbit coupling or phonons, as the bare bands' conductivity masses, averaged over each edge's carriers at 300 K", "program": "The DFT code and BoltzTraP2 26.3.1", "known_error": "In our tests against HSE06 with spin–orbit coupling, r²SCAN's mean masses were 8% off for the electrons of 12 semiconductors and 13% off for the holes of nine, which were mostly too light."}, "notes": ["A carrier's mass is the harmonic mean over directions.", "The distance to the next band is the least at one k-point, among the states within 0.1 eV of the edge.", "The remaining notes are on the crystal's structure and ground state.", "The gap in r²SCAN+rVV10 is typically 20 to 30% too narrow, by our tests."], "values": {"electron_mass_mₑ": 0.24, "electron_masses_by_direction_mₑ": {"at 3° from a": 0.15, "along b": 0.28, "at 3° from the normal to the ab plane": 0.37}, "electron_density_of_states_mass_mₑ": 0.24, "effective_density_of_conduction_states_at_300_K_per_cm3": 2.9e+18, "conduction_bottom_at": "Γ", "distance_to_the_next_conduction_band_eV": 0.24, "hole_mass_mₑ": 0.95, "hole_masses_by_direction_mₑ": {"at 7° from a": 0.41, "at 7° from the normal to the ab plane": 2.6, "along b": 3.5}, "hole_density_of_states_mass_mₑ": 1.4, "effective_density_of_valence_states_at_300_K_per_cm3": 4.2e+19, "valence_top_at": "Γ", "distance_to_the_next_valence_band_eV": 0.0}, "structure": {"cell": {"a": 7.648, "b": 6.523, "c": 14.711, "beta": 121.09}, "sites": [["Ba", "2a", 0, 0.1457, 0], ["Ga", "2a", 0.0737, 0.3431, 0.3194], ["Ga", "2a", 0.3287, 0.1359, 0.8219], ["Ga", "2a", 0.558, 0.3351, 0.3059], ["Ga", "2a", 0.5669, 0.4896, 0.0471], ["Se", "2a", 0.2387, 0.3928, 0.5048], ["Se", "2a", 0.2366, 0.481, 0.7373], ["Se", "2a", 0.4673, 0.0097, 0.2231], ["Se", "2a", 0.5622, 0.1339, 0.0082], ["Se", "2a", 0.7492, 0.4696, 0.7429], ["Se", "2a", 0.7826, 0.3514, 0.4929], ["Se", "2a", 0.9968, 0.0041, 0.7672]], "relaxed_in": "r²SCAN+rVV10", "starting_structure": "a measured one from the Crystallography Open Database"}, "ground_state": {"method": "r²SCAN+rVV10", "program": "dft", "energy_above_hull_meV_per_atom": 2, "magnetic_order": "none"}, "run_times": {"this_property": ["r²SCAN+rVV10 single point with band energies, 6 runs (24 atoms, 18 k-points): from 35 s (bands at 33 k-points) to 3.4 min (bands at 320 k-points) on 16 vCPUs (AMD EPYC), summing to 14 min.", "BoltzTraP2, band interpolation and Boltzmann transport (24 atoms, 10 bands, 710 irreducible k-points): 25 s on 4 vCPUs (AMD EPYC).", "Together these used 3.8 vCPU-hours."]}}